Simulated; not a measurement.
{"formula": "Cu2MnGeSe4", "space_group": "Pmn2_1", "property": "orbital make-up of the electronic states", "method": {"name": "r²SCAN, with Löwdin's projections of the states", "program": "our DFT code", "known_error": "In our tests on 61 crystals, our DFT code and VASP agreed within 0.05 eV on a centre and 1 point on a share nine times in ten, but another choice of orbitals often changes a share by 10 to 60% of itself, and typically moves a centre by 0.1 eV, or by 0.3 for an early metal's d and 0.7 for a metal's p."}, "notes": ["Our DFT code projects the states on free atoms' orbitals, made orthogonal by Löwdin's method, and our own script averages over energy, so counts and shares are approximate.", "A shell's centre is the mean energy of the middle 80% of its filled states, over all its element's atoms, and its marks are the means around their 10% and 90% points. Its count includes its share of the bonds, so a formally empty shell has one too.", "Energies are from the valence-band top, and states are counted down to −12 eV, or −17 for Ge 4s, Ge 4p and Se 4p. A shell may have gaps between its marks, so its centre is a mean and needn't be a level. Weight in a distant band can pull a mark far out, and the centre too.", "The shares of the highest filled and the lowest empty state are means over any states that are degenerate with them. Those within 0.3 eV can differ, since a flatter band nearby can outweigh that state.", "The rest of the states lies in shells that aren't named, such as most elements' outer s, or in no orbital, as between the atoms. At the lowest empty state it is so large that the named shells are a poor description. Most metals' empty p shells aren't projected on, so their neighbours' counts and shares take in part of that weight.", "These states are calculated without spin–orbit coupling, which would split Se 4p.", "The remaining notes are on the crystal's structure and ground state.", "r²SCAN can choose the wrong magnetic order, or give one to a crystal that really has none."], "caution": "The crystal's structure or ground state is in some doubt; see the notes after the results.", "structure": {"cell": {"a": 7.981, "b": 6.835, "c": 6.551}, "sites": [["Cu", "4b", 0.2489, 0.173, 0], ["Mn", "2a", 0, 0.3419, 0.4932], ["Ge", "2a", 0, 0.671, 0.9933], ["Se", "2a", 0, 0.3377, 0.881], ["Se", "2a", 0, 0.6884, 0.3602], ["Se", "4b", 0.241, 0.8423, 0.8661]], "relaxed_in": "r²SCAN", "starting_structure": "a calculated one from the Open Quantum Materials Database"}, "values": {"filled_shells": {"Cu 3d": {"electrons_per_atom": 9.8, "centre_eV": -1.89, "lower_mark_eV": -3.6, "upper_mark_eV": -0.8}, "Mn 3d": {"electrons_per_atom": 5.3, "centre_eV": -3.41, "lower_mark_eV": -4.6, "upper_mark_eV": -1.8}, "Ge 4s": {"electrons_per_atom": 1.4, "centre_eV": -10.12, "lower_mark_eV": -14.8, "upper_mark_eV": -5.8}, "Ge 4p": {"electrons_per_atom": 2.2, "centre_eV": null, "lower_mark_eV": null, "upper_mark_eV": -2.1}, "Se 4p": {"electrons_per_atom": 4.7, "centre_eV": -3.71, "lower_mark_eV": -5.9, "upper_mark_eV": -0.9}}, "shares_within_0.3_eV_of_the_valence_band_top_percent": {"Se 4p": 48, "Cu 3d": 41, "Mn 3d": 7, "Ge 4p": 1, "the rest": 3}, "shares_within_0.3_eV_of_the_conduction_band_bottom_percent": {"Se 4p": 38, "Ge 4s": 20, "Mn 3d": 15, "Cu 3d": 6, "Ge 4p": 2, "the rest": 19}, "shares_of_the_highest_filled_state_percent": {"Se 4p": 49, "Cu 3d": 40, "Mn 3d": 9, "the rest": 2}, "shares_of_the_lowest_empty_state_percent": {"Se 4p": 29, "Ge 4s": 20, "Mn 3d": 6, "Cu 3d": 3, "Ge 4p": 1, "the rest": 41}}, "ground_state": {"method": "r²SCAN", "program": "our DFT code", "energy_above_hull_meV_per_atom": 12, "magnetic_order": "antiferromagnetic"}, "notes_on_the_results": {"notes": ["Part of Ge 4p lies far down, among the s bands, which pull its lower mark down to −13.8 eV, and can pull its centre too, which comes out at −6.22 eV, so neither is given as a value.", "The remaining notes are on the crystal's structure and ground state.", "Without a U, the gap in r²SCAN of a compound with moments on an open d shell can be several times too narrow."]}, "run_times": {"this_property": ["Our DFT code, r²SCAN single point with density of states (32 atoms, 45 k-points, 288-point k-mesh for the density of states, spin-polarised): 7.3 min on 16 vCPUs (AMD EPYC)."]}}